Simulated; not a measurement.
{"defect": "interstitial H", "place": "1.8 Å into the amorphous SiO₂ from interface 1, orthorhombic Hf₀.₅Zr₀.₅O₂(100) under amorphous SiO₂", "stack": "orthorhombic Hf₀.₅Zr₀.₅O₂(100) on amorphous SiO₂", "series": ["interstitial H in a stack of orthorhombic Hf₀.₅Zr₀.₅O₂(100) on amorphous SiO₂, by its depth at interface 1, orthorhombic Hf₀.₅Zr₀.₅O₂(100) under amorphous SiO₂"], "model": "The clean cell has 261 atoms and is 11.3 × 11.3 Å in the plane. It repeats 13 Å of orthorhombic Hf₀.₅Zr₀.₅O₂ and 13 Å of amorphous SiO₂, with no vacuum. The periodic stack has 13 Å of orthorhombic Hf₀.₅Zr₀.₅O₂(100), at its own lattice, and 13 Å of amorphous SiO₂, with two abrupt interfaces and no hydrogen. The crystal's longest axis is normal to the interfaces, so it is polarised along them, and not across them. The glass was melted and quenched between the crystal's faces, with springs to keep the crystal whole, on the learned potential NEP89, and then annealed on the learned potential PET-MAD, while a restraint kept the layers from polarising along the normal. This one was chosen from 8 that r²SCAN relaxed, by their energies, gaps, built-in fields and odd coordinations. It was made with Hf, of which Zr then replaced half, in an ordered pattern. r²SCAN aged it by keeping whichever of 252 local disturbances lowered it, and relaxed its atoms and its period. It is one model of many possible local structures.", "method": "Plane-wave PAW DFT in our DFT code, with waves that fade out about a cutoff of 510 eV and end at 561, the one k-point (¼, ¼, ¼) and 0.01 eV of Gaussian smearing. The meta-GGA r²SCAN and the screened hybrid HSE06 each relaxed all the atoms, at a fixed lattice. The learned potential PET-MAD, which knows no charge, relaxed 74 starts near this site and proposed 27 forms. Rough neutral single points, and then the relaxed states' orbitals, suggested which charges could be stable with the Fermi level between about -0.5 and 6.9 eV on HSE06's scale below. No charge past ±4 was tried, nor past ±2 in a cell that differs from the clean one only by an O atom or an added H. r²SCAN relaxed the likeliest forms, and some that were built by rule, with the charge +1, 0 or −1. In each charge that it held, it also relaxed any new form among the lowest two that another learned potential found from those forms and 32 or more distortions. That search had two rounds, whose starts and forms are counted together, repeats included. The second had more and other distortions, and handed up to twice as many forms to r²SCAN. HSE06 relaxed the lowest of them and further starts, with the charge +1, 0 or −1. Each charge's lowest state was then solved again, in every functional, with a free spin and a search for lower electronic states. A charge counts only if it stays at the defect. Its periodic images are removed by this study's own solution of Komsa and Pasquarello's model, with a Gaussian charge and a fitted dipole between layers of calculated permittivity, lined up at the far atoms. As a check, HSE06 relaxed each state again in a cell of twice the area, without that search. A layer's band edges are calculated apart, in the same functional on a k-mesh, and lined up by the potential at its inner atoms. They are the bulk material's, and lack a thin layer's confinement, though a monolayer's are those of the lone sheet. A crystal's have r²SCAN's shift from spin–orbit coupling, which nothing else has, and a glass's lie in the tails of its bands. No energy has vibrations or temperature.", "known_errors": "Against 10 measured levels of dangling bonds at Si and SiC under SiO₂, HSE06 was 0.58 eV off on average (28% of the gap). That failed our check, as it did no better between like cases than predicting no change. On Si its +1/0 levels were on average 0.31 eV too low (28%), and its 0/−1 levels 0.13 eV too high (12%). On SiC those of a C adatom over a second-layer C, which may not be the measured centre, were 2.01 eV too high (62%). Against 46 measured levels of main-group defects in bulk crystals, placed in the middle of such stacks' channels, HSE06 gave a value for 43, and was 0.13 eV off on average (7% of the gap). That missed our marks, but beat predicting no change between like cases. Against 24 measured levels of transition metals placed likewise, HSE06 was 0.18 eV off on average (13% of the gap). That passed our check. Against 9 measured levels in insulators, which are less surely assigned, HSE06 gave a value for 7, and was 0.54 eV off on average (8% of the insulator's calculated gap), mostly too low. That missed our marks, but beat predicting no change between like cases. Against 36 measured valence offsets at insulators, HSE06 was 0.73 eV off on average (36% of their size), mostly too low. That missed our marks, but beat predicting no change between like cases. HSE06's isotropic hyperfine couplings were a median of 22% from 9 measured ones. That missed our marks, but beat predicting no change between like cases. A 4×4 k-mesh moved r²SCAN's formation energies of seven defects by up to 0.03 eV (about 1%) in a stack on Si that is 12 Å wide, and a Si vacancy's by 0.18 eV (about 5%) in one of 11 Å. The search for forms had one round unless the method says two, and it can miss a lower one, above all in a glass. After one round, a harder search put some charge over 0.1 eV lower in r²SCAN in 18 of 70 random defects, by 0.55 eV on average (19% of those formation energies) and up to 1.3. After two, a third round did so in 8 of 50 others, by 0.47 eV on average (23% of those formation energies) and up to 1.0. A state with fewer than two unpaired electrons had our DFT code's light search for lower electronic states, and its standard one lowered none of 180 such states. In 139 defects, VASP's r²SCAN levels on the same structures differed by 0.02 eV on average (0.8% of the first layer's HSE06 gap).", "notes": ["In HSE06's charge 0 the H is no atom or hydride, but still a proton on an anion, and each electron beyond charge +1 lies on the stack's own atoms beside it.", "The defect may have further levels in its own layer's wider gap, since a charge whose orbital lies in the bands of orthorhombic Hf₀.₅Zr₀.₅O₂ can't be kept on it here."], "conventions": "Edges, levels and orbitals count from each functional's own valence edge of orthorhombic Hf₀.₅Zr₀.₅O₂, where that layer comes nearest to the defect. A formation energy has the Fermi level there, and exchanges atoms with H₂ molecules. Atoms keep their numbers in the clean stack. The near atoms' places count from the defect's centre, with z across the layers. Each is at its periodic image nearest that, so a bond may cross the cell's edge. An IAO charge is an atom's charge in our DFT code's intrinsic atomic orbitals. A distortion includes any shift of whole layers against each other, which so small a cell can exaggerate.", "band_edges_eV": {"HSE06": {"orthorhombic Hf₀.₅Zr₀.₅O₂": {"valence": 0.0, "conduction": 5.57}, "amorphous SiO₂": {"valence": -0.52, "conduction": 6.95}}, "HISS": {"orthorhombic Hf₀.₅Zr₀.₅O₂": {"valence": 0.0, "conduction": 6.44}, "amorphous SiO₂": {"valence": -0.56, "conduction": 7.98}}, "TASK": {"orthorhombic Hf₀.₅Zr₀.₅O₂": {"valence": 0.0, "conduction": 5.2}, "amorphous SiO₂": {"valence": -0.51, "conduction": 7.98}}, "r²SCAN": {"orthorhombic Hf₀.₅Zr₀.₅O₂": {"valence": 0.0, "conduction": 4.45}, "amorphous SiO₂": {"valence": -0.43, "conduction": 5.94}}, "G₀W₀ from HSE06, in the bulk crystal, on HSE06's scale, with no like correction to the defect's levels": {"known_error": "G₀W₀'s edges aren't shown to be better than the hybrids'. It has no vertex terms or vibrations, its gap of Si is 1.41 eV, or 26% over the 1.12 measured at room temperature, and a start from r²SCAN made seven crystals' gaps 6 to 15% narrower.", "orthorhombic Hf₀.₅Zr₀.₅O₂": {"valence": -0.77, "conduction": 5.62}}}, "lowest held charges as the Fermi level rises through the gap of orthorhombic Hf₀.₅Zr₀.₅O₂": {"HSE06": ["+1", "−1"], "HISS": ["+1", "−1"], "TASK": ["+1", "−1"], "r²SCAN": ["+1", "−1"]}, "charge_transition_levels": [{"charges": "+1/0", "eV": {"HSE06": 5.05, "HISS": 5.74, "TASK": 4.67, "r²SCAN": 4.25}, "against orthorhombic Hf₀.₅Zr₀.₅O₂": {"in the gap": ["HSE06", "HISS", "TASK", "r²SCAN"]}, "in_HSE06": {"both_charges_can_be_the_lowest": false, "mass_weighted_distortion_angstrom_root_u": 7.6, "note": "The two charges differ in their bonds, so the distortion and any relaxation energy include that rebonding, which may have a barrier.", "from the edges of orthorhombic Hf₀.₅Zr₀.₅O₂, eV": {"over_valence": 5.05, "under_conduction": 0.51}, "from the edges of amorphous SiO₂, eV": {"over_valence": 5.57, "under_conduction": 1.9}, "at the fixed atoms of charge 0": {"vertical_level_eV": 3.02, "relaxation_energy_eV": 2.03}, "eV in a cell of twice the area": 5.08}}, {"charges": "+1/−1", "eV": {"HSE06": 3.7, "HISS": 4.36, "TASK": 2.95, "r²SCAN": 2.84}, "against orthorhombic Hf₀.₅Zr₀.₅O₂": {"in the gap": ["HSE06", "HISS", "TASK", "r²SCAN"]}, "in_HSE06": {"both_charges_can_be_the_lowest": true, "mass_weighted_distortion_angstrom_root_u": 7.7, "note": "The two charges differ in their bonds, so the distortion and any relaxation energy include that rebonding, which may have a barrier.", "from the edges of orthorhombic Hf₀.₅Zr₀.₅O₂, eV": {"over_valence": 3.7, "under_conduction": 1.87}, "from the edges of amorphous SiO₂, eV": {"over_valence": 4.22, "under_conduction": 3.25}, "eV in a cell of twice the area": 3.72}}, {"charges": "0/−1", "eV": {"HSE06": 2.34, "HISS": 2.97, "TASK": 1.22, "r²SCAN": 1.43}, "against orthorhombic Hf₀.₅Zr₀.₅O₂": {"in the gap": ["HSE06", "HISS", "TASK", "r²SCAN"]}, "in_HSE06": {"both_charges_can_be_the_lowest": false, "mass_weighted_distortion_angstrom_root_u": 9.5, "note": "The two charges differ in their bonds, so the distortion and any relaxation energy include that rebonding, which may have a barrier.", "from the edges of orthorhombic Hf₀.₅Zr₀.₅O₂, eV": {"over_valence": 2.34, "under_conduction": 3.23}, "from the edges of amorphous SiO₂, eV": {"over_valence": 2.86, "under_conduction": 4.61}, "at the fixed atoms of charge 0": {"vertical_level_eV": 5.78, "relaxation_energy_eV": 3.44}, "eV in a cell of twice the area": 2.36}}], "U = E(q+1) + E(q−1) − 2E(q), in eV, by q": {"0": {"HSE06": -2.71, "HISS": -2.77, "TASK": -3.45, "r²SCAN": -2.82}}, "charge_states": [{"charge": "+1", "formation_energy_eV": {"HSE06": -3.39, "HISS": -4.04, "r²SCAN": -2.56}, "in_HSE06": {"net_spin_moment_mu_B": 0, "atoms": [{"atom": "H262", "bonds_angstrom": {"O145": 0.973}, "iao_charge": 0.41}], "new_bonds_angstrom": {"O145–H262": 0.97}, "largest_move_of_a_host_atom_angstrom": {"within 5 Å": 0.37, "beyond": 0.13}, "included_correction_for_periodic_images_eV": 0.06, "near_atoms_angstrom": {"H262": [-1.39, 0.84, -0.38], "O241": [0.97, 0.39, -1.56], "O145": [-1.9, 0.2, -0.9], "Si165": [1.35, 1.72, -0.64], "O240": [-1.45, -0.25, 1.81], "O239": [-0.04, 2.52, -0.2], "O197": [-0.31, -2.08, -1.61], "O211": [0.99, -0.37, 2.57], "O213": [2.2, 1.57, 0.71], "Hf48": [-0.48, -0.42, -2.81], "Si172": [-0.45, 0.15, 3.03], "O193": [-1.7, -2.69, 0.63], "Si166": [-2.37, -1.59, 1.64], "Si175": [-1.64, -2.8, -1.0], "Si154": [-3.44, 0.12, -0.25], "O190": [2.32, 2.37, -1.79], "O141": [-3.65, -1.07, 0.79]}}, "change of HSE06's formation energy in a cell of twice the area, eV": -0.02, "higher_forms_without_the_electronic_search": {"r²SCAN": [{"eV_higher": 0.47, "net_spin_moment_mu_B": 0, "new_bonds_angstrom": {"O241–H262": 0.97}, "broken_bonds_angstrom": {"Zr41–O241": 2.88}}, {"eV_higher": 0.53, "net_spin_moment_mu_B": 0, "new_bonds_angstrom": {"Si154–O250": 1.89, "O237–H262": 0.97}}, {"eV_higher": 0.68, "net_spin_moment_mu_B": 0, "new_bonds_angstrom": {"O239–H262": 1.02}}, {"eV_higher": 1.35, "net_spin_moment_mu_B": 0, "new_bonds_angstrom": {"Zr31–O130": 2.34, "Zr42–O199": 2.27, "Zr45–O135": 2.61, "Hf48–O121": 2.28, "Hf48–O243": 2.0, "Hf49–O106": 2.48, "O145–H262": 0.98}, "broken_bonds_angstrom": {"Zr31–O117": 3.06, "Zr42–O197": 3.5, "Zr45–O225": 3.67, "Hf48–O128": 3.34, "Hf48–O145": 3.75}}]}}, {"charge": "0", "formation_energy_eV": {"HSE06": 1.67, "HISS": 1.7, "r²SCAN": 1.69}, "in_HSE06": {"net_spin_moment_mu_B": 1, "atoms": [{"atom": "H262", "bonds_angstrom": {"O241": 0.971}, "iao_charge": 0.41}, {"atom": "Hf48", "bonds_angstrom": {"O128": 2.067, "O197": 2.067, "O145": 2.118, "O118": 2.188, "O107": 2.271, "O241": 2.438}, "iao_charge": 1.44, "iao_charge_in_the_clean_stack": 1.65}, {"atom": "Zr41", "bonds_angstrom": {"O121": 2.083, "O120": 2.104, "O214": 2.111, "O92": 2.139, "O190": 2.142, "O107": 2.166}, "iao_charge": 1.47, "iao_charge_in_the_clean_stack": 1.62}, {"atom": "O241", "bonds_angstrom": {"H262": 0.971, "Si165": 1.663, "Hf48": 2.438}, "bond_angles_degrees": [101.9, 115.1, 126.1], "iao_charge": -0.8, "iao_charge_in_the_clean_stack": -0.84}], "new_bonds_angstrom": {"O241–H262": 0.97}, "broken_bonds_angstrom": {"Zr41–O241": 3.31}, "largest_move_of_a_host_atom_angstrom": {"within 5 Å": 0.98, "beyond": 0.31}, "hirshfeld_spins": {"Hf48": 0.42, "Zr41": 0.32}, "hyperfine_couplings_MHz": [{"atom": "Hf48", "isotope": "Hf-177", "isotropic": 324.7, "principal_values": [310.1, 327.2, 336.9]}, {"atom": "Zr41", "isotope": "Zr-91", "isotropic": -90.6, "principal_values": [-118.3, -83.3, -70.1]}, {"atom": "O241", "isotope": "O-17", "isotropic": -60.4, "principal_values": [-65.0, -58.3, -58.0]}, {"atom": "O107", "isotope": "O-17", "isotropic": -20.2, "principal_values": [-31.3, -15.0, -14.5]}], "localised_orbitals": [{"eV": 3.47, "spin": "up", "filling": 1.0, "share_on_the_near_atoms": 0.49, "largest_shares": {"Hf48": 0.35, "Zr41": 0.26, "O107": 0.09, "O241": 0.07}}, {"eV": 5.62, "spin": "down", "filling": 0.0, "share_on_the_near_atoms": 0.35, "largest_shares": {"Hf48": 0.26, "Zr41": 0.25, "O107": 0.06, "O241": 0.04}}], "included_correction_for_periodic_images_eV": 0.0, "near_atoms_angstrom": {"H262": [0.0, 0.0, 0.0], "O241": [0.62, 0.33, -0.67], "O240": [-1.26, -0.28, 1.74], "Si165": [1.27, 1.83, -0.35], "O145": [-1.91, -0.01, -1.25], "O197": [-0.34, -2.13, -1.68], "Hf48": [-0.45, -0.36, -2.74], "O239": [0.0, 2.82, 0.0], "O211": [1.13, -0.35, 2.58], "O213": [2.23, 1.8, 0.92], "Si172": [-0.33, 0.15, 3.01], "Si166": [-2.28, -1.57, 1.57], "O193": [-1.63, -2.72, 0.6], "Si154": [-3.27, 0.08, -0.44], "O190": [2.12, 2.12, -1.7], "Si175": [-1.64, -2.88, -1.03], "O141": [-3.52, -1.04, 0.71], "O128": [-1.74, 0.88, -3.77], "Zr41": [2.58, 0.78, -3.3], "O107": [0.86, 0.22, -4.5], "O118": [-0.23, -2.0, -4.18], "O121": [2.73, -1.27, -3.68], "O214": [4.42, 0.53, -2.3], "O120": [1.96, 2.49, -4.35], "O92": [3.86, 0.88, -5.01]}}, "change of HSE06's formation energy in a cell of twice the area, eV": 0.01, "higher_forms_without_the_electronic_search": {"HSE06": [{"eV_higher": 0.07, "net_spin_moment_mu_B": 1, "new_bonds_angstrom": {"O145–H262": 0.97}}], "r²SCAN": [{"eV_higher": 0.06, "net_spin_moment_mu_B": 1, "new_bonds_angstrom": {"O145–H262": 0.97}}, {"eV_higher": 0.46, "net_spin_moment_mu_B": 1}, {"eV_higher": 0.9, "net_spin_moment_mu_B": 1, "new_bonds_angstrom": {"Hf48–O147": 2.19, "Si187–H262": 1.46}, "broken_bonds_angstrom": {"Hf47–O147": 3.24, "Hf48–O118": 2.98}}]}}, {"charge": "−1", "formation_energy_eV": {"HSE06": 4.0, "HISS": 4.67, "r²SCAN": 3.12}, "in_HSE06": {"net_spin_moment_mu_B": 0, "atoms": [{"atom": "H262", "bonds_angstrom": {"Si187": 1.469}, "iao_charge": -0.17}, {"atom": "O147", "bonds_angstrom": {"Zr43": 1.922, "Hf47": 2.08}, "bond_angles_degrees": [132.0], "iao_charge": -0.78, "iao_charge_in_the_clean_stack": -0.86}, {"atom": "Si187", "bonds_angstrom": {"H262": 1.469, "O199": 1.602, "O205": 1.667, "O239": 1.678}, "bond_angles_degrees": [104.8, 104.8, 106.6, 109.1, 114.1, 117.7], "iao_charge": 1.49, "iao_charge_in_the_clean_stack": 1.73}], "new_bonds_angstrom": {"Si187–H262": 1.47}, "broken_bonds_angstrom": {"O147–Si187": 2.63}, "largest_move_of_a_host_atom_angstrom": {"within 5 Å": 0.73, "beyond": 0.07}, "included_correction_for_periodic_images_eV": 0.01, "near_atoms_angstrom": {"O241": [1.02, 0.37, -1.55], "O145": [-1.89, -0.02, -1.18], "O240": [-1.39, -0.31, 1.77], "Si165": [1.3, 1.77, -0.69], "O239": [-0.01, 2.62, -0.22], "Hf48": [-0.52, -0.38, -2.66], "O197": [-0.36, -2.17, -1.65], "O213": [2.17, 1.59, 0.69], "O211": [1.04, -0.39, 2.56], "Si172": [-0.42, 0.12, 2.98], "Si166": [-2.35, -1.62, 1.58], "Si154": [-3.27, 0.07, -0.4], "O193": [-1.69, -2.77, 0.62], "Si175": [-1.67, -2.92, -1.01], "O190": [2.37, 2.35, -1.79], "O141": [-3.59, -1.08, 0.7], "O147": [0.03, 2.75, -2.77], "Si187": [-0.49, 4.18, -0.62], "Zr43": [-1.81, 2.93, -3.27], "H262": [-0.92, 4.78, 0.65], "O205": [-1.76, 4.34, -1.68], "O199": [0.82, 4.85, -1.26], "Hf47": [1.65, 4.05, -2.9]}}, "change of HSE06's formation energy in a cell of twice the area, eV": 0.03, "higher_forms_without_the_electronic_search": {"r²SCAN": [{"eV_higher": 0.36, "net_spin_moment_mu_B": 0, "new_bonds_angstrom": {"Hf48–O147": 2.18, "Si187–H262": 1.46}, "broken_bonds_angstrom": {"Hf47–O147": 3.13, "Hf48–O118": 3.07}}, {"eV_higher": 0.56, "net_spin_moment_mu_B": 0, "new_bonds_angstrom": {"Zr31–O130": 2.78, "Zr42–O199": 2.34, "Si165–H262": 1.45}, "broken_bonds_angstrom": {"Si165–O241": 2.88}}, {"eV_higher": 0.6, "net_spin_moment_mu_B": 0, "new_bonds_angstrom": {"Si165–H262": 1.45}, "broken_bonds_angstrom": {"Si165–O241": 2.81}}, {"eV_higher": 1.39, "net_spin_moment_mu_B": 0, "new_bonds_angstrom": {"Zr31–O130": 2.49, "Zr43–H262": 1.95, "Hf48–H262": 1.93}}, {"eV_higher": 1.71, "net_spin_moment_mu_B": 0, "new_bonds_angstrom": {"Zr44–O145": 2.16, "Hf49–O250": 2.23, "Si154–H262": 1.52}}, {"eV_higher": 2.09, "net_spin_moment_mu_B": 0, "new_bonds_angstrom": {"Hf49–O250": 2.5, "Si159–H262": 1.43}, "broken_bonds_angstrom": {"Si159–O196": 2.47}}, {"eV_higher": 2.82, "net_spin_moment_mu_B": 0, "new_bonds_angstrom": {"O241–H262": 0.98}, "broken_bonds_angstrom": {"Zr41–O241": 3.32}}, {"eV_higher": 2.94, "net_spin_moment_mu_B": 0, "new_bonds_angstrom": {"Hf49–O250": 2.33, "Hf50–H262": 2.04, "Si154–H262": 1.61}, "broken_bonds_angstrom": {"Hf50–O242": 2.87}}, {"eV_higher": 3.18, "net_spin_moment_mu_B": 0, "new_bonds_angstrom": {"O145–H262": 0.97}}]}}], "agreement_of_the_functionals": {"formation_energies_of_one_sign": "3 of 3"}, "run_times": ["r²SCAN relaxation in our DFT code, 26 runs (261 to 262 atoms): 148 to 1,495 s each on 16 vCPUs (AMD EPYC, Intel Xeon, Intel Xeon 6975P-C).", "search of the defect's forms with the learned potential PET-MAD, 2 runs (262 atoms): 339 to 556 s each on 16 vCPUs (AMD EPYC, Intel Xeon).", "r²SCAN single point with a search for lower states in our DFT code, 4 runs (261 to 262 atoms): 239 to 1,038 s each on 16 vCPUs (AMD EPYC, Intel Xeon, Intel Xeon 6975P-C).", "r²SCAN rough single points on the proposed forms in our DFT code, 8 runs (262 atoms): 59 to 305 s each on 16 vCPUs (AMD EPYC, Intel Xeon).", "relaxations with a learned potential, and not DFT, 6 runs (262 atoms): 8 to 24 s each on one shared H100.", "r²SCAN relaxation in our DFT code, 5 runs (261 to 262 atoms): 17 to 29 s each on one H100.", "r²SCAN single point with a search for lower states in our DFT code, 2 runs (262 atoms): 18 to 19 s each on one H100.", "HSE06 relaxation in our DFT code (261 atoms): 552 s on 16 vCPUs (AMD EPYC).", "HSE06 single point with a search for lower states in our DFT code (261 atoms): 51 s on one H200.", "HSE06 relaxation in our DFT code, 7 runs (262 to 523 atoms): 20 to 155 s each on one H100.", "HSE06 single point with a search for lower states in our DFT code, 5 runs (262 atoms): 51 to 234 s each on one H100.", "HISS single point with a search for lower states in our DFT code, 4 runs (261 to 262 atoms): 74 to 85 s each on one H100.", "TASK single point with a search for lower states in our DFT code, 3 runs (262 atoms): 17 to 20 s each on one H100.", "TASK single point with a search for lower states in our DFT code (261 atoms): 261 s on 16 vCPUs (AMD EPYC).", "HSE06 relaxation in our DFT code (522 atoms): 51 s on one H200."]}